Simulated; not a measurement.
{"formula": "CaInIrO6", "space_group": "P-31c", "property": "band gap", "method": {"name": "HSE06, without phonons or spin–orbit coupling", "program": "dft", "known_error": "In our tests HSE06 and r²SCAN disagreed on which magnets are half-metals, as on Co₂MnSi and Co₂FeSi, and we have no test of one spin's gap against measurement."}, "notes": ["HSE06 exaggerates a metal's splitting of the spins, and can make a half-metal of one that really has no such gap, or no moments.", "The calculation keeps the crystal's symmetry, so it could miss a gap that needs orbitals or charges to order, or atoms to pair.", "Spin–orbit coupling, which is left out, can open a gap in a partly filled 4d or 5d shell.", "An atomic sphere holds only a third to three quarters of a 4d or 5d ion's spin.", "The remaining notes are on the crystal's structure and ground state.", "Without a U, r²SCAN can turn an insulating oxide or halide with moments into a metal.", "The magnetic orders were compared without spin–orbit coupling, which is strong on Ir, and can change which is lowest.", "r²SCAN can give a metal moments that are too large, or that the real one lacks, and can choose the wrong order."], "caution": "The crystal's structure or ground state is in some doubt; see the notes after the results.", "values": {"band_gap_eV": 0.0, "gap_of_one_spin_eV": 0.99, "sizes_of_the_largest_moments_within_atomic_spheres_μB": {"Ir": 0.78, "O": 0.12}}, "structure": {"cell": {"a": 5.391, "c": 9.562}, "sites": [["Ca", "2b", 0, 0, 0], ["In", "2c", "1/3", "2/3", 0.25], ["Ir", "2d", "2/3", "1/3", 0.25], ["O", "12i", 0.0361, 0.3825, 0.638]], "relaxed_in": "r²SCAN", "starting_structure": "a calculated one from the Alexandria database"}, "ground_state": {"method": "r²SCAN", "program": "dft", "energy_above_hull_meV_per_atom": 120, "band_gap_eV": 0.0, "band_gap_with_spin_orbit_eV": 0.0, "magnetic_order": "ferromagnetic"}, "notes_on_the_results": {"notes": ["It is a half-metal in HSE06: the minority spin has a gap of 0.99 eV, with the Fermi level about 0.5 eV above the gap's lower edge.", "In r²SCAN it isn't a half-metal.", "The remaining notes are on the crystal's structure and ground state.", "The Ir ions lie on a symmetry axis and, by a rough count from the net moment, may have their d level partly filled. Uniform strains that split it led to no clearly lower state, but no run started from a Jahn–Teller distortion that alternates from ion to ion. So r²SCAN could have missed a gap that needs such a distortion, or an order of the orbitals or charges."]}, "run_times": {"this_property": ["HSE06 single point with band energies, 2 runs (18 atoms, 75 k-points, bands at 7 k-points, spin-polarised): 82 to 87 s each on 16 vCPUs (AMD EPYC).", "PBEsol+U single point, 6 runs (18 atoms, 12 k-points, spin-polarised): 7 to 11 s each on 4 vCPUs (AMD EPYC), summing to 53 s.", "PBEsol+U search for the lowest filling of the orbitals (18 atoms, 12 k-points, spin-polarised, light settings): 60 s on 4 vCPUs (AMD EPYC).", "Together these used 53 vCPU-minutes."]}}